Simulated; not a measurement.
{"formula": "ZnAl10O16", "space_group": "R3m", "property": "lattice thermal conductivity", "of": {"temperature_K": 600}, "method": {"name": "the phonons' Boltzmann equation with three-phonon, four-phonon and isotope scattering, and wave-like tunnelling between branches, on forces from r²SCAN", "program": "The DFT code, phono3py 4.13 and FourPhonon 1.3, with our own scripts for the force constants", "known_error": "In our test of r²SCAN near 300 K on 44 crystals that are bonded in three dimensions, it lay typically 13% above single crystals' measured values and 50% above polycrystals', and one in ten was off by a factor of 2."}, "notes": ["The crystal is taken as perfectly ordered, and any mixing of its elements on one kind of site, as in a solid solution, would usually lower the conductivity, and greatly if their masses differ widely.", "The conductivity is a mean over directions, for the perfect lattice as it is at 0 K, whether or not that survives to this temperature.", "The force constants were fitted to the forces in 52 randomly displaced supercells, with Born charges found by perturbation theory with r²SCAN.", "The strongest bonds set the cubic forces' share, which says little of a loosely held atom.", "The carriers' medians are weighted by the heat that each mode carries, and that of the free path needn't be the product of the other two. These medians follow whichever modes still carry the heat, so more scattering can raise them.", "Branches are counted from the lowest at each wavevector.", "The phonons' mesh has 225 wavevectors, and a listed mode's share of the heat is that of all its equivalent wavevectors together. The modes nearest Γ also stand for the longer waves that the mesh misses, so their shares, and those of the lowest frequencies, depend on the mesh.", "Tunnelling between branches is in the conductivity, and is left out of the shares of the heat and of the medians.", "The grains' walls are taken to scatter every phonon. The values by axis within one grain have the bulk crystal's tunnelling.", "But for a few atoms, the crystal's cell is nearly 2 copies of a smaller one.", "The smaller cell's bands and phonon branches are folded into this one's zone, so a gap may be direct, or a state or mode lie at Γ, only by that folding.", "An element's sites are numbered in the order in which the structure lists them.", "Wavevectors q are in the reciprocal axes of the conventional cell.", "The remaining notes are on the crystal's structure and ground state.", "The gap in r²SCAN is typically 20 to 30% too narrow, by our tests."], "values": {"conductivity_W_per_m_K": 9.8, "conductivity_by_axis_W_per_m_K": {"a": 10, "b": 10, "c": 9.4}, "isotopically_pure_conductivity_W_per_m_K": 9.9, "conductivity_in_100_nm_grains_W_per_m_K": 7.0, "conductivity_by_axis_within_one_100_nm_grain_W_per_m_K": {"a": 7.8, "b": 7.8, "c": 5.5}, "frequency_below_which_heat_is_carried_in_100_nm_grains_cm-1": {"50%": 132, "90%": 297}, "percent_of_heat_by_the_lowest_three_branches_in_100_nm_grains": 67, "lattice_thermal_diffusivity_mm2_per_s": 2.5, "isochoric_heat_capacity_MJ_per_m3_K": 3.94, "heat_carriers": {"median_free_path_nm": 39, "median_speed_km_per_s": 5.0, "median_lifetime_ps": 7.1, "percent_of_heat_capacity_that_carries_half_the_heat": 0.52}, "frequency_below_which_heat_is_carried_cm-1": {"50%": 103, "90%": 264}, "percent_of_heat_by_frequency_cm-1": {"0 to 50": 12, "50 to 100": 36, "100 to 150": 32, "150 to 200": 6, "200 to 250": 3, "250 to 300": 4, "300 to 350": 2, "over 350": 5}, "percent_of_heat_by_branch": {"1": 28, "2": 29, "3": 19, "4": 6, "5": 4, "6": 1, "7 to 81": 13}, "modes_that_carry_the_most_heat": [{"branch": 3, "at": "q = (0, 0, 1/3)", "equivalent_wavevectors": 2, "frequency_cm-1": 40, "speed_km_per_s": 9.8, "lifetime_ps": 65, "percent_of_heat": 5.2}, {"branch": 1, "at": "q = (1/5, 0, 1/3)", "equivalent_wavevectors": 6, "frequency_cm-1": 76, "speed_km_per_s": 5.9, "lifetime_ps": 13, "percent_of_heat": 4.8}, {"branch": 1, "at": "q = (1/5, 0, 2/3)", "equivalent_wavevectors": 6, "frequency_cm-1": 93, "speed_km_per_s": 5.6, "lifetime_ps": 15, "percent_of_heat": 4.0}, {"branch": 3, "at": "q = (1/5, 0, 0)", "equivalent_wavevectors": 6, "frequency_cm-1": 135, "speed_km_per_s": 8.5, "lifetime_ps": 4.6, "percent_of_heat": 3.9}, {"branch": 2, "at": "q = (1/5, 0, 0)", "equivalent_wavevectors": 6, "frequency_cm-1": 80, "speed_km_per_s": 5.7, "lifetime_ps": 9.7, "percent_of_heat": 3.8}, {"branch": 1, "at": "q = (1/5, 0, 0)", "equivalent_wavevectors": 6, "frequency_cm-1": 65, "speed_km_per_s": 5.0, "lifetime_ps": 12, "percent_of_heat": 3.7}, {"branch": 2, "at": "q = (1/5, 0, 1/3)", "equivalent_wavevectors": 6, "frequency_cm-1": 88, "speed_km_per_s": 5.7, "lifetime_ps": 10, "percent_of_heat": 3.6}, {"branch": 1, "at": "q = (0, 1/5, 1/3)", "equivalent_wavevectors": 6, "frequency_cm-1": 68, "speed_km_per_s": 4.9, "lifetime_ps": 12, "percent_of_heat": 3.0}], "heat_capacity_weighted_anharmonic_linewidth_percent_of_frequency": 1.9, "cubic_forces_at_classical_thermal_displacements_percent_of_harmonic": 16, "four_phonon_percent_of_heat_carrying_phonons_scattering": 5, "tunnelling_percent_of_conductivity": 16}, "structure": {"cell": {"a": 5.656, "c": 27.116}, "sites": [["Zn", "3a", 0, 0, 0.0002], ["Al", "3a", 0, 0, 0.1185], ["Al", "3a", 0, 0, 0.3118], ["Al", "3a", 0, 0, 0.5001], ["Al", "3a", 0, 0, 0.6213], ["Al", "9b", 0.1615, 0.8385, 0.8895], ["Al", "9b", 0.1686, 0.8314, 0.3968], ["O", "3a", 0, 0, 0.1874], ["O", "3a", 0, 0, 0.4344], ["O", "3a", 0, 0, 0.6878], ["O", "3a", 0, 0, 0.9273], ["O", "9b", 0.1542, 0.8458, 0.2676], ["O", "9b", 0.165, 0.835, 0.7629], ["O", "9b", 0.166, 0.834, 0.5237], ["O", "9b", 0.1875, 0.8125, 0.0217]], "relaxed_in": "r²SCAN", "starting_structure": "a calculated one from the Materials Project"}, "ground_state": {"method": "r²SCAN", "program": "dft", "energy_above_hull_meV_per_atom": 29, "magnetic_order": "none"}, "notes_on_the_results": {"notes": ["The conductivity would be 5% higher without four-phonon scattering, and unchanged in the relaxation-time approximation.", "Our own correction for the longest sound waves, which phono3py's mesh samples poorly, gives 3% of the conductivity.", "Tunnelling isn't calculated again for the mean values without four-phonon scattering, with one isotope of each element and in grains, but is held at 1.5 W/(m K).", "By the fitted force constants, the lowest optical mode at Γ is 138 cm⁻¹, moving the atoms mostly perpendicular to c, with 46% of its kinetic energy on Al (23% on Al5 and 12% on Al6), 40% on O (15% on O7) and 14% on Zn; and the lowest mode of the waves that double the cell, at q = (0, 0, 3/2), is 75 cm⁻¹, moving the atoms mostly perpendicular to c, with 42% of its kinetic energy on Al (15% on Al6 and 10% on Al5), 40% on O (11% on O8) and 18% on Zn.", "A separate calculation of its harmonic spectrum, by frozen waves, found no imaginary mode at its own wavevectors."]}, "run_times": {"this_property": ["Drawing of randomly displaced supercells: 3 s on 4 vCPUs (Intel Xeon).", "r²SCAN single point, 56 runs: from 9 s (81 atoms, 2×2×2 k-mesh) to 54 s (135 atoms, 2×2×2 k-mesh) on 16 vCPUs, summing to 15 min.", "r²SCAN DFPT permittivity and Born charges with their ground state (27 atoms, 32 k-points, further k-points of its own for the field's response): 16 s on 16 vCPUs (AMD EPYC).", "phono3py and FourPhonon, phonon Boltzmann transport with three-phonon scattering and randomly sampled four-phonon processes, after a fit of force constants to given forces (27 atoms, 225 three-phonon q-points): 5.9 min on 16 vCPUs (Intel Xeon).", "Together these used 5.7 vCPU-hours."]}}